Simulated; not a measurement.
{"material": "amorphous Nb₄₃Si₃₅Ti₂₂ oxide", "family": "optical oxide films and glasses", "design": {"base": "Nb", "second": "Si", "second_percent": 35, "third": "Ti", "third_percent": 22, "fourth": null, "fourth_percent": 0}, "nominal_atomic_percent": {"Nb": 13.37, "O": 68.9, "Si": 10.89, "Ti": 6.84}, "method": "The learned potential PET-MAD-S 1.6 cooled 6 melts of about 102 atoms (starting temperature 3600 to 4300 K) at 80 to 94 K/ps, with its pressure corrected to DFT's, to 45% of their starting temperature, and then to 300 K in a few ps. r²SCAN+rVV10 then relaxed each glass's atoms and volume at 0 K. Springs kept the hot anions from pairing. So fast a quench leaves more disorder than a real glass has, and the composition may really crystallise or unmix. VASP then calculated the cells in r²SCAN+rVV10 at one k-point, without spin. A cell counts as relaxed if no force is over 0.15 eV/Å. A learned potential proposes how the ions follow a strain or a field, and directions in which it slides are pinned. That can leave one cell's modulus a fifth too high. The moduli are Voigt's averages, an upper bound. Neighbours are counted within 1.32 times the cation's usual distance to its three nearest anions, and their means are over the cations. The mean bond length averages each kind of bond's median. The formation energy is from the elements' crystals and molecules, whose runs had their own cutoff and k-meshes, with no correction. The electrons' responses are plain r²SCAN's. The spectrum is of independent electrons on a finer mesh, with the empty bands raised by HSE06's shift. Tauc's line is fitted where α is 30,000 to 200,000 per cm, and no gap is given where it ends well below the cells' lowest transitions. The index is at 633 nm, from ε∞ in a finite field, with that spectrum's dispersion.", "check_against_measurements": {"summary": "Against measurements on dense films and bulk glasses of oxides and oxynitrides, this method's mean error, and its root-mean-square error in a change, were: density 1% low and 5% (45 cases); Young's modulus 18% low and 21% (29 cases); index 1% high and 3% (34 cases); dielectric constant κ 3% low and 37% (76 cases); Tauc gap 13% low and 23% (31 cases, and 1 with no value). Over amorphous materials of all sorts, they were 1% high and 2% for 50 bond lengths, and 1% high and 13% for 53 coordination numbers. No formation energy or thermal conductivity was compared.", "properties": {"density": {"bar": "met", "least_change_taken_as_resolved": "12%"}, "Young's modulus": {"bar": "missed, with an error in a change of 21% (23% among films), against a bar of 11% and 64% for predicting no change", "least_change_taken_as_resolved": "26%"}, "refractive index": {"bar": "missed, with an error in a change of 4.1% among films, against a bar of 3.5% and 19% for predicting no change", "least_change_taken_as_resolved": "7%"}, "dielectric constant κ": {"bar": "missed, with an error in a change of 37% (45% among films), against a bar of 15% and 90% for predicting no change", "least_change_taken_as_resolved": "57%"}, "Tauc gap": {"bar": "missed, with an error in a change of 23%, against a bar of 9% and 39% for predicting no change", "least_change_taken_as_resolved": "26%"}, "mean bond length": {"bar": "missed, with an error in a change of 2.7% among films, against a bar of 2% and 22% for predicting no change", "least_change_taken_as_resolved": "4%"}, "mean coordination number": {"bar": "missed, with an error in a change of 13% (15% among films), against a bar of 10% and 69% for predicting no change", "least_change_taken_as_resolved": "17%"}}}, "density_g_per_cm3": {"mean": 3.474, "standard_error": 0.043, "cells": 6}, "youngs_modulus_gpa": {"mean": 69.987, "standard_error": 2.316, "cells": 6}, "refractive_index": {"mean": 1.951, "standard_error": 0.019, "cells": 4}, "static_dielectric_constant": {"mean": 13.96, "standard_error": 1.082, "cells": 4}, "tauc_gap_ev": {"mean": 4.316, "standard_error": 0.042, "cells": 4}, "mean_coordination": {"mean": 4.889, "standard_error": 0.038, "cells": 6}, "mean_bond_length_angstrom": {"mean": 1.838, "standard_error": 0.003, "cells": 6}, "formation_energy_ev_per_atom": {"mean": -2.951, "standard_error": 0.003, "cells": 6}, "reuss_lower_bound_on_youngs_modulus_gpa": 53.422, "neighbours": {"Nb": {"O": {"number": 5.561, "median_distance_angstrom": 1.943}}, "O": {"Nb": {"number": 1.083, "median_distance_angstrom": 1.943}, "Si": {"number": 0.627, "median_distance_angstrom": 1.626}, "Ti": {"number": 0.496, "median_distance_angstrom": 1.877}}, "Si": {"O": {"number": 4.0, "median_distance_angstrom": 1.626}}, "Ti": {"O": {"number": 4.976, "median_distance_angstrom": 1.877}}}, "spectrum": {"note": "Near and below the gap it includes the defect states that so fast a quench leaves.", "photon_energy_ev": [3.3, 3.8, 4.3, 4.8, 5.3, 5.8, 6.3, 6.8, 7.3], "epsilon_2": [0.0, 0.0, 0.036, 0.658, 2.474, 3.977, 4.448, 4.111, 3.615]}, "notes_on_the_results": {"remarks": ["HSE06's highest filled and lowest empty levels at Γ, which may be a defect's, lie 4.08, 4.06, 4.21, 4.61 eV apart in the cells. It puts the six levels on each side of the gap 1.13 eV further apart, on average, than r²SCAN does.", "Tauc's line is fitted to the cells' mean r²SCAN spectrum of independent electrons, raised by that much, where α is 30,000 to 200,000 cm⁻¹. α first reaches 10,000 cm⁻¹ at 4.45 eV and 100,000 cm⁻¹ at 4.95 eV.", "The cells' own indices are 1.919, 1.999, 1.959, 1.925, and those cells' mean density is 3.462 g/cm³."]}, "run_times": ["melt and quench on the learned potential PET-MAD-S 1.6 (with VASP's single points, to correct its pressure), 6 runs (96 to 103 atoms): 3,842 to 9,255 s each on 4 vCPUs (AMD EPYC, Intel Xeon).", "r²SCAN+rVV10 relaxation in VASP, 6 runs (96 to 103 atoms): 464 to 3,316 s each on 16 vCPUs (AMD EPYC, Intel Xeon).", "r²SCAN response to a field in VASP, 4 runs (96 to 103 atoms): 2,751 to 3,922 s each on 16 vCPUs (AMD EPYC, Intel Xeon).", "r²SCAN response to a field in VASP (again, by damped steps, as the Born charges had missed their sum rule), 2 runs (103 atoms): 3,639 to 8,833 s each on 16 vCPUs (AMD EPYC).", "r²SCAN+rVV10 force constants in VASP, 4 runs (96 to 103 atoms): 625 to 1,808 s each on 16 vCPUs (AMD EPYC).", "r²SCAN+rVV10 elastic constants in VASP, 6 runs (96 to 103 atoms): 1,041 to 2,631 s each on 16 vCPUs (AMD EPYC, Intel Xeon).", "HSE06 levels in VASP, 4 runs (96 to 103 atoms): 247 to 541 s each on 16 vCPUs (AMD EPYC).", "r²SCAN optical spectrum in VASP, 4 runs (96 to 103 atoms): 727 to 1,623 s each on 16 vCPUs (AMD EPYC)."]}